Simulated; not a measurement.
{"formula": "CaGeO3", "space_group": "P-1", "property": "spin–orbit splittings at the band edges", "method": {"name": "r²SCAN with spin–orbit coupling", "program": "dft", "known_error": "In our tests on 11 semiconductors with no atom heavier than tellurium, r²SCAN's split-off energies were typically 5% under the measured ones (in Carrier and Wei, arXiv:cond-mat/0403409), while its gaps are usually too narrow, and its spin splittings have had only one test against measurement (Sakano et al., arXiv:1205.3005)."}, "notes": ["The bands, and so the gap, were made self-consistent with spin–orbit coupling, with no atom moved.", "The crystal has an inversion, which with time reversal keeps every level twofold, so no band's spins are split.", "Coordinates of k are in the reciprocal axes of the conventional cell.", "The remaining notes are on the crystal's structure and ground state.", "A real form can lie above another if it is made at high pressure or temperature. DFT can also misrank two forms, as r²SCAN puts rutile above anatase, and hcp Co above bcc.", "The gap in r²SCAN is typically 20 to 30% too narrow, by our tests."], "structure": {"cell": {"a": 7.301, "b": 7.543, "c": 8.135, "alpha": 103.48, "beta": 94.7, "gamma": 90.12}, "sites": [["Ca", "2i", 0.0305, 0.2536, 0.0123], ["Ca", "2i", 0.2586, 0.9269, 0.7078], ["Ca", "2i", 0.2614, 0.4261, 0.7085], ["Ge", "2i", 0.222, 0.5558, 0.3223], ["Ge", "2i", 0.225, 0.1063, 0.3184], ["Ge", "2i", 0.4464, 0.7739, 0.0947], ["O", "2i", 0.0259, 0.5736, 0.192], ["O", "2i", 0.0278, 0.0238, 0.1884], ["O", "2i", 0.2252, 0.6373, 0.538], ["O", "2i", 0.2306, 0.1268, 0.5321], ["O", "2i", 0.2589, 0.3197, 0.2707], ["O", "2i", 0.289, 0.7257, 0.9195], ["O", "2i", 0.3167, 0.2291, 0.9039], ["O", "2i", 0.4185, 0.6295, 0.2387], ["O", "2i", 0.421, 0.9971, 0.2261]], "relaxed_in": "r²SCAN", "starting_structure": "a measured one from the Crystallography Open Database"}, "values": {"r²SCAN_gap_without_the_coupling_eV": 4.28, "r²SCAN_gap_with_the_coupling_eV": 4.28, "valence_top_at": "zone-boundary point k = (0.5, 0.5, −0.5)", "conduction_bottom_at": "Γ", "valence_spin_splitting_meV": 0, "valence_spin_splitting_coefficient_α_eV_Å": 0, "conduction_spin_splitting_meV": 0, "conduction_spin_splitting_coefficient_α_eV_Å": 0}, "ground_state": {"method": "r²SCAN", "program": "dft", "energy_above_hull_meV_per_atom": 12, "magnetic_order": "none"}, "notes_on_the_results": {"notes": ["Without the coupling, neither edge is a threefold level that lies clear of the other bands, so no split-off energy is given.", "The remaining notes are on the crystal's structure and ground state.", "The crystal lies 12 meV per atom above another structure of this formula, one from the Materials Project in space group I4_1/a."]}, "run_times": {"this_property": ["r²SCAN+SOC single point with band energies (30 atoms, 24 k-points, with a search for the band edges): 38 min on 16 vCPUs (AMD EPYC)."]}}